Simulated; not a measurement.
{"formula": "HgIn2Te4", "space_group": "I-42m", "property": "the elastic constants, and the bulk, shear and Young's moduli, in a hybrid", "method": {"name": "small strains in a hybrid, starting from the crystal as relaxed in PBE0", "program": "dft", "run_in": "PBE0", "as_run": ["The DFT code strained the relaxed crystal in PBE0. Its stresses are corrected for a coarse k-mesh by runs of r²SCAN."], "in_general": "The crystal is strained slightly along each independent direction, in the hybrid that relaxed it and its own magnetic order. Each cell's atoms are relaxed on a coarse k-mesh, and r²SCAN's change of stress on a fine one corrects for that, except in a magnetic or correlated insulator, or where a strain nearly closes r²SCAN's gap. The moduli are Hill's means at 0 K. The DFT code relaxes the crystal and each strained cell's atoms, and gives the stresses. Our own scripts combine them and fit the constants.", "caveats": ["Two orderings of Hg and In have been reported. This is the one in I-42m, and the one in I-4 is calculated apart."]}, "notes": ["The DFT code strained the relaxed crystal in PBE0. Its stresses are corrected for a coarse k-mesh by runs of r²SCAN."], "structure": {"cell": {"a": 6.255, "c": 12.824}, "sites": [["Hg", "2a", 0, 0, 0], ["In", "4d", 0, 0.5, 0.25], ["Te", "8i", 0.2749, 0.2749, 0.1155]], "relaxed_in": "PBE0", "starting_structure": "a guess, made by ordering Hg and In as in a defect stannite, in the cell of an entry of the Crystallography Open Database"}, "values": {"bulk_modulus_in_GPa": 26, "shear_modulus_in_GPa": 15, "Young's_modulus_in_GPa": 37}, "notes_on_the_results": {"notes": ["Elastic constants in GPa (atoms relaxed under strains of about 1%, x along a and y in the plane of a and b): C₁₁ = 39.1, C₁₂ = 24.2, C₁₃ = 17.2, C₃₃ = 35.8, C₄₄ = 17.8, C₆₆ = 25.3.", "A polycrystal, by Hill's mean: bulk modulus 25.5 GPa, shear modulus 14.5 GPa, Young's modulus 36.6 GPa, Poisson's ratio 0.26.", "Held at the hybrid's lattice and not its own, and with its atoms relaxed, r²SCAN gives a bulk modulus of 27.4 GPa and a shear modulus of 14.2 GPa."]}, "run_times": {"this_calculation": ["r²SCAN relaxation in a fixed cell for the elastic constants (7 atoms, 200 k-points, 3 steps): 78 s on 4 vCPUs (Intel Xeon).", "r²SCAN relaxation in a fixed cell for the elastic constants, 4 runs (7 atoms, 200 k-points): from 31 s (6 steps) to 61 s (5 steps) on 16 vCPUs (AMD EPYC), summing to 2.9 min.", "PBE0 relaxation in a fixed cell for the elastic constants, 4 runs (7 atoms, 32 k-points): from 2.2 min to 5.2 min (both of those: 3 steps) on 16 vCPUs, summing to 16 min.", "r²SCAN single point for the elastic constants, 8 runs (7 atoms): from 4 s (32 k-points) to 16 s (200 k-points) on 4 vCPUs (AMD EPYC), summing to 76 s.", "Together these used 5.2 vCPU-hours."]}}